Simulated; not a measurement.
{"formula": "CdFe2O4", "space_group": "Fd-3m", "property": "the gap and the moments in a hybrid functional", "method": {"name": "a hybrid functional, starting from the crystal as relaxed in r²SCAN+U (U = 2.5 eV on Fe)", "program": "dft", "settings": {"hybrid": "r2SCANh"}, "run_in": "r²SCANh", "as_run": ["The DFT code calculated the crystal as relaxed in r²SCAN+U, with no atom moved and in its magnetic order, in r²SCANh, which has 10% exact exchange at every range, with the rest of exchange and correlation from r²SCAN."], "in_general": "Bands and any moments are made self-consistent in the hybrid from the ground state's magnetic order, with atoms held and without spin–orbit coupling. The less a crystal screens, the more exact exchange it needs. In our tests against 125 nonmagnetic solids' measured gaps, HSE06 was mostly nearer where PBE0 gave under 5 eV, which averaged 0.5 too wide. PBE0 was nearer above. Beyond 6.5 eV both fell short. The DFT code gives the levels and the moments, and our own scripts find the band edges among them."}, "notes": ["The DFT code calculated the crystal as relaxed in r²SCAN+U, with no atom moved and in its magnetic order, in r²SCANh, which has 10% exact exchange at every range, with the rest of exchange and correlation from r²SCAN."], "structure": {"origin_choice": 2, "cell": {"a": 8.733}, "sites": [["Cd", "8a", 0.125, 0.125, 0.125], ["Fe", "16d", 0.5, 0.5, 0.5], ["O", "32e", 0.2673, 0.2673, 0.2673]], "relaxed_in": "r²SCAN+U (U = 2.5 eV on Fe)", "starting_structure": "a calculated one from the Materials Project"}, "values": {"band_gap_by_r²SCANh_in_eV": 2.83}, "notes_on_the_results": {"notes": ["Band gap (r²SCANh): 2.83 eV, indirect. The least direct gap is 2.90 eV. That is in the zone of the magnetic cell, which is twice as large as the crystal's primitive cell and folds its bands. r²SCAN+U's own gap is 2.40 eV, and its least direct gap is 2.45 eV.", "Moments in r²SCANh: Fe 4.03 (4.02 before) μB, with a net moment of 0.00 μB per formula unit."]}, "run_times": {"this_calculation": ["r²SCANh single point with band energies (28 atoms, 32 k-points, bands at 3 k-points, spin-polarised): 4.0 min on 16 vCPUs (Intel Xeon).", "PBEsol+U single point (28 atoms, 8 k-points, spin-polarised): 15 s on 4 vCPUs (Intel Xeon).", "r²SCANh single point (28 atoms, 32 k-points, spin-polarised): 3.3 min on 16 vCPUs (AMD EPYC).", "Together these used 1.9 vCPU-hours."]}}